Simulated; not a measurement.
{"formula": "VRh2Pt3", "space_group": "Fddd", "property": "magnetocrystalline anisotropy and orbital moments", "method": {"name": "r²SCAN with spin–orbit coupling, in the projected form, by second variation, summed by tetrahedra", "program": "dft", "known_error": "On 20 ferromagnetic metals in our tests, given their measured structures and orders, it had the measured easy direction for 16 and the anisotropy constant within a factor of two for 10, but another order can reverse its sign. r²SCAN has no unique form for spins that can tilt. On 60 random magnets with small cells, in the DFT code but with smearing, older PAW data and coarser k-meshes, the spin–orbit part in its multicollinear form, which we trust less, differed from the projected form's by a median of 21%, and had the other sign for 6. In the projected form, second variation came within 10% of self-consistent runs for 56 of the 58 of those that had both."}, "notes": ["With so heavy an element, second variation can be a third off a self-consistent result.", "The anisotropy is for 0 K, and includes the dipolar energy. We haven't tested the orbital moments against measurements.", "An element's sites are numbered as they come in the structure.", "The remaining notes are on the crystal's structure and ground state.", "r²SCAN can give a metal moments that are too large, or that the real one lacks, and can choose the wrong order."], "structure": {"origin_choice": 2, "cell": {"a": 5.454, "b": 7.705, "c": 16.437}, "sites": [["V", "8a", 0.125, 0.125, 0.125], ["Rh", "16g", 0.125, 0.125, 0.4587], ["Pt", "8b", 0.125, 0.125, 0.625], ["Pt", "16g", 0.125, 0.125, 0.2934]], "relaxed_in": "r²SCAN", "starting_structure": "a calculated one from the Alexandria database"}, "values": {"anisotropy_constant_MJ_per_m3": 0.49, "anisotropy_energy_meV_per_magnetic_atom": 0.26, "easy_axis": "a", "hard_axis": "c", "direction_is_clear_of_the_k_point_error": true, "orbital_moments_μB": {"spins along a": {"V": 0.008, "Rh": 0.019, "Pt1": 0.013, "Pt2": 0.055}, "spins along b": {"V": 0.039, "Rh": 0.004, "Pt1": 0.029, "Pt2": 0.056}}}, "ground_state": {"method": "r²SCAN", "program": "dft", "energy_above_hull_meV_per_atom": 55, "magnetic_order": "ferromagnetic"}, "notes_on_the_results": {"notes": ["Spin–orbit coupling is added to the collinear state by second variation. In r²SCAN the spin moments within atomic spheres are V 1.17, Rh −0.31, Pt1 −0.10, Pt2 −0.17 μB. The magnetic atoms are taken to be those of V.", "The easiest direction is a. Spins along b cost 0.263 meV per magnetic atom more, and along c, the hardest, 0.275. The barrier between the first two is K = 0.49 MJ/m³, to within about 0.11 from the k-points and how they are summed.", "In meV per magnetic atom, the energy along b less that along a is made of +0.188 from spin–orbit coupling in second variation with smearing, +0.073 from removing the smearing and +0.002 from the dipolar fields between the atoms (without a sample's shape). Half the change in each element's spin–orbit energy is V +0.048, Rh +0.049, Pt +0.068. That splits what two elements cause together equally between them, and would add up to the first part if second order were exact.", "Orbital moments are means over a site's atoms, projected on orthogonalised (Löwdin) atomic orbitals, in second variation, and positive where parallel to the atom's spin.", "The dipolar part is summed over the spin density of the run without spin–orbit coupling. It leaves out each atom's field on itself, taking an atom to be all the points that lie nearest to it.", "In its projected form, r²SCAN sees the spin density only along the direction that is being tested, so a tilt of the spins away from that direction has no exchange field.", "By the DFT code's own check, second variation's spin–orbit part may be off even in sign, through terms of higher order in the coupling or too coarse a k-mesh.", "The finest k-mesh has 6,912 points. The directions' energies are summed on it by tetrahedra, which have no smearing but converge more slowly with the k-mesh. The density, the spin and orbital moments and the elements' shares have a Gaussian smearing of 0.1 eV. The PAW data and the cutoff, of 627 eV, are the defaults of the DFT code."]}, "run_times": {"this_property": ["r²SCAN single point (12 atoms, 256 k-points, spin-polarised): 91 s on 8 vCPUs (Intel Xeon).", "NumPy and SciPy, dipolar sum over the spin density: 8 s on 8 vCPUs (Intel Xeon).", "r²SCAN single point with force-theorem magnetic anisotropy, continued from the converged state, 3 runs (12 atoms, 256 k-points, spin-polarised): from 82 s to 11 min (6,912-point k-mesh for the non-self-consistent bands) on 8 vCPUs (Intel Xeon), summing to 23 min.", "Together these used 3.3 vCPU-hours."]}}